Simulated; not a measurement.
{"formula": "AgCrTe2", "space_group": "R3m", "property": "refractive index and optical absorption", "method": {"name": "r²SCAN+rVV10 by independent particles, moved to HSE06's gap, without excitons, local fields, phonons or spin–orbit coupling", "program": "dft", "known_error": "In our test on PbTe, whose gap spin–orbit coupling nearly closes, this method falsely made it a solar cell of 28% efficiency."}, "notes": ["In a magnet one shift for all transitions is crude, and those within an ion's own shell, which colour many such crystals, are missing.", "Spin–orbit coupling, which is left out, may change the gap and this spectrum.", "HSE06 can open a false gap in a magnetic chalcogenide, pnictide or intermetallic compound of V, Cr, Fe, Co or Ni that is really a metal, or make a real gap far too wide: in one of our tests three times the measured one.", "The onsets share the error of HSE06's gap. In our tests on 44 magnetic insulators of 3d metals, HSE06 missed the measured gap, mostly an edge of absorption, by 0.7 eV on average, and was usually too wide.", "The remaining notes are on the crystal's structure and ground state.", "r²SCAN+rVV10 can choose the wrong magnetic order, or give one to a crystal that really has none."], "caution": "Some of these results are doubtful; see the notes after them.", "structure": {"cell": {"a": 4.056, "c": 21.766}, "sites": [["Ag", "3a", 0, 0, 0], ["Cr", "3a", 0, 0, 0.1455], ["Te", "3a", 0, 0, 0.4092], ["Te", "3a", 0, 0, 0.877]], "relaxed_in": "r²SCAN+rVV10", "starting_structure": "a calculated one from the Materials Project"}, "values": {"refractive_index_at_long_wavelengths": 3.66, "electronic_permittivity": 13.4, "refractive_index_at_589_nm": 3.94, "refractive_index_at_589_nm_by_polarisation": {"across c": 3.78, "along c": 4.26}, "birefringence_at_long_wavelengths": 0.07, "birefringence_at_589_nm": 0.48, "abbe_number": null, "onset_of_direct_absorption_at_1_per_μm_eV": 1.17, "onset_above_band_gap_eV": 0.69, "onset_of_direct_absorption_at_10_per_μm_eV": 1.34, "direct_absorption_at_589_nm_per_μm": 34, "efficiency_of_an_ideal_solar_cell_0.5_μm_thick_by_direct_absorption_percent": 7.9}, "ground_state": {"method": "r²SCAN+rVV10", "program": "dft", "energy_above_hull_meV_per_atom": 39, "magnetic_order": "antiferromagnetic"}, "notes_on_the_results": {"notes": ["Spin–orbit coupling takes much of r²SCAN+rVV10's gap, so this spectrum, which lacks it, may be far from the real one.", "Every transition is moved up by 0.34 eV, which makes the least direct gap 1.17 eV, as in HSE06. The band gap in HSE06 is 0.47 eV, and without phonons nothing is absorbed between the two.", "The transition across r²SCAN+rVV10's least direct gap is allowed: its Kane energy 2|p|²/m is 1.1 eV, as a mean over polarisations (0.79 across c and 1.6 along c).", "Up to 8 eV, the mean ε₂, smoothed, has a peak of 13 at 2.2 eV.", "Light of 589 nm lies above the direct gap, so the index there is the real part of a complex one, which we haven't tested and which can change fast with the wavelength. The mean index doesn't rise from 656 nm to 486, where it is 3.83 and 3.30, so it has no Abbe number.", "Sunlight (AM1.5G) offers 66.8 mA/cm² above the band gap of 0.47 eV, of which a film 500 nm thick on a mirror, with no reflection at its front, absorbs 41.4. With only the radiative loss of a perfect absorber with that gap, a film's efficiency would be 7.9%. That counts only direct absorption. With so indirect a gap a real film also absorbs with a phonon's help, as silicon does, and could be far more efficient.", "The remaining notes are on the crystal's structure and ground state.", "Calculated moments can open a gap as narrow as this crystal's in one that is really a metal, as r²SCAN's do in TaSe₂, though a real gap may also be wider."]}, "run_times": {"this_property": ["HSE06 single point with band energies, 2 runs (8 atoms, 49 k-points, bands at 4 k-points, spin-polarised): 2.2 to 3.6 min each on 16 vCPUs.", "PBEsol+U single point, 6 runs (8 atoms, 16 k-points, spin-polarised): 4 to 10 s each on 4 vCPUs, summing to 42 s.", "PBEsol+U search for the lowest filling of the orbitals (8 atoms, 16 k-points, spin-polarised, light settings): 23 s on 4 vCPUs (AMD EPYC).", "r²SCAN+rVV10 single point with independent-particle optics, 2 runs (8 atoms, 1,024 k-points, spin-polarised): 71 s (1 k-point for the optics, 23 empty bands) and 13 min (48 empty bands) on 16 vCPUs.", "Together these used 5.3 vCPU-hours."]}}